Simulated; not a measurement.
{"material": "amorphous SiO₂/largely crystalline HfO₂ with an oxide layer of 50% Ga and 50% In, at 10.9×10¹⁴ cations/cm²", "family": "thinner and thicker dipole layers between amorphous silica and largely crystalline hafnia", "design": {"dopant": "In", "codopant": "Ga", "share": 50, "cations": 12}, "added_cations_1e14_per_cm2": {"Ga": 5.44, "In": 5.44}, "method": "Learned potentials made this structure. NEP89 quenched the two films, and PET-MAD relaxed them, and then, with every mass set to 25 u, melted the middle of the stack at 5000 K, held it at 3200 K for 4.5 ps, cooled it to 1400 K in 9 ps and then to 100 K, and relaxed it. r²SCAN at 500 eV (PAW, Γ point, dipole correction) then relaxed it for up to 12 steps, towards 0.12 eV/Å. Atoms tagged 0 stayed where the potentials put them, and those tagged 2 moved as one body. The undoped stacks' and crystalline oxides' values were calculated beforehand in the DFT code, with the same PAW files. A threshold shift is the vacuum step of a blank, which is the same stack with a layer of HfO₂, less this stack's. The blank's layer has as many cations as this one. What HSE06 adds to the blank is taken from a blank with eight. No cell was tested for whether bonds still join the silica to the hafnia.", "check_against_measurements": "At this dose the method failed its check. With La, Al and Y, mean shifts from the blank were 0.37 V off, where predicting no shift gives 0.29, though the three came out in the measured order. From the stack with no layer, which wasn't the check's zero, they were 0.20 V off. The measured values were interpolated or scaled from other doses, and the other elements and quantities are unchecked at this one. No measured shift was compared for Ga. No measured shift was compared for In.", "limits": "There is no silicon channel, gate metal or fixed charge, and the layer was put at the interface by hand. The potentials have no explicit long-range electrostatics. PET-MAD's energies favour large dipoles more than r²SCAN's do, so it probably exaggerates differences between layers. The slab's free faces can set its gap. The melt's height is fixed by an assumed volume for each oxide, which the added thickness mostly repeats.", "note": "This is one small glass. Its step scatters from glass to glass by 0.6 to 1.2 V, depending on the layer, so only the mean of many is a prediction. A state's shares are as the DFT code divides it among the atoms, and another division would give other shares.", "zero_of_the_shifts": "The blank only adds HfO₂ to HfO₂, which should shift nothing, yet its vacuum step lies 0.41 ± 0.05 V from that of the stack with no layer, for an unknown cause. So the zero of these shifts is unsure by about that much, and those from the blank were mostly more negative than the measured ones. This layer's mean shift is negative from the blank and positive from the stack with no layer, so the calculation doesn't show which way it moves a threshold.", "threshold_shift_of_all_cells_V": {"mean": -0.045, "standard_error": 0.074, "cells": 126, "mean_from_the_stack_with_no_layer": 0.359}, "r2SCAN": {"vacuum_step_hafnia_less_silica_eV": -0.845, "slab_gap_eV": 2.695, "highest_filled_state_shares": {"O": 0.95, "Si": 0.0, "Hf": 0.03, "Ga": 0.0, "In": 0.02}, "lowest_empty_state_shares": {"O": 0.55, "Si": 0.02, "Hf": 0.03, "Ga": 0.1, "In": 0.31}, "threshold_shift_V": -0.869, "largest_force_left_eV_per_angstrom": 0.089, "dopants": {"Ga": {"effective_coordination_number": 3.91, "oxygen_bond_angstrom": 1.851, "share_of_its_oxygens_on_Si": 0.0, "share_of_its_oxygens_on_Hf": 0.7}, "In": {"effective_coordination_number": 4.89, "oxygen_bond_angstrom": 2.142, "share_of_its_oxygens_on_Si": 0.12, "share_of_its_oxygens_on_Hf": 0.67}}, "Si_O_Si_bridges": 46, "oxygens_on_one_Si": 4, "O_O_bonds": 0}, "structure_from_the_learned_potentials": {"cell_angstrom": [10.5, 10.5, 30.0], "elements": "O Si Si O O Si Si O O Si O O O O O O Si Si O O O O O Si O O O O O Si O O Si Si Si O O O O O Si O Si O O Si O Si O O O O O O Si Si Si O Si O Si O O O O O Si Si Si O O O O O O O Hf O O Hf Hf O Hf O Hf O O Hf O O O Hf O O Hf O Hf O O Hf O O O O Hf O O O Hf Hf O O O Hf O Hf O Hf O O O Hf O Hf O Hf O O O Hf O O Hf O O Hf O Hf O O O Hf O O O O Ga O In O Ga O O Ga O In O O O Ga In In O O O In O In O O O O Ga Ga", "tags": "011101101001001000001100111100000101100011010011010001100011010011011000122121121211212112122221111211222212211222212111211221121211122122112122111111111111111111111111111111", "positions_angstrom": [[3.617, 1.126, 7.426], [0.199, 0.977, 11.62], [7.943, 0.819, 11.846], [7.987, 0.868, 10.231], [2.63, 7.328, 5.599], [7.05, 5.582, 11.744], [2.712, 2.501, 11.432], [6.095, 4.151, 5.836], [7.542, 6.434, 12.992], [1.507, 3.139, 6.222], [9.418, 0.23, 6.053], [2.042, 8.227, 10.137], [2.141, 4.634, 5.983], [0.182, 6.115, 6.045], [6.035, 2.806, 10.182], [10.441, 2.784, 5.89], [6.279, 2.517, 6.026], [1.749, 6.162, 6.375], [7.219, 9.412, 6.905], [8.988, 1.961, 7.976], [2.354, 8.996, 12.851], [5.739, 1.877, 15.358], [2.459, 2.173, 5.325], [8.832, 9.543, 7.006], [6.297, 4.225, 12.307], [4.387, 8.344, 11.16], [9.19, 7.768, 10.942], [2.123, 3.997, 11.398], [9.32, 8.074, 6.61], [2.61, 7.685, 8.695], [4.846, 8.746, 6.366], [6.202, 2.205, 7.625], [6.778, 5.261, 6.827], [9.365, 8.818, 12.162], [9.443, 6.507, 6.981], [0.033, 1.319, 10.039], [6.657, 1.602, 12.409], [1.699, 2.822, 7.817], [9.465, 6.393, 8.613], [7.808, 2.2, 5.575], [1.415, 5.368, 11.905], [5.993, 6.364, 10.776], [3.26, 8.761, 6.142], [0.391, 5.771, 10.739], [5.09, 1.649, 5.31], [9.194, 1.832, 6.351], [2.851, 1.785, 9.978], [2.825, 8.098, 11.594], [9.324, 9.931, 8.504], [8.324, 5.268, 10.759], [3.969, 6.852, 9.008], [2.619, 8.9, 7.62], [6.53, 4.688, 8.326], [0.062, 9.873, 11.763], [5.754, 2.805, 11.762], [3.077, 2.262, 8.453], [6.088, 8.315, 7.272], [6.265, 6.781, 6.782], [9.456, 6.314, 10.234], [1.58, 1.587, 12.21], [3.602, 1.123, 5.795], [4.196, 2.484, 12.108], [8.343, 5.433, 6.482], [1.749, 6.509, 7.983], [8.026, 9.769, 12.338], [0.821, 5.389, 13.414], [5.746, 3.326, 8.704], [9.217, 0.906, 9.173], [5.14, 7.468, 9.993], [5.972, 8.356, 8.905], [3.092, 10.142, 5.292], [4.138, 3.494, 8.553], [0.057, 7.848, 18.973], [0.356, 7.846, 22.684], [0.404, 9.597, 24.639], [4.235, 2.357, 20.899], [1.77, 9.596, 23.164], [6.39, 6.845, 18.255], [8.571, 3.875, 14.721], [7.019, 2.589, 23.183], [0.828, 0.596, 20.46], [5.608, 0.844, 22.694], [2.487, 5.998, 14.59], [6.982, 2.638, 21.124], [9.611, 4.34, 24.275], [2.703, 4.364, 19.6], [8.463, 9.593, 24.704], [0.651, 4.394, 20.452], [2.83, 2.69, 17.067], [8.13, 4.339, 22.896], [9.427, 5.597, 20.702], [7.019, 6.09, 23.182], [3.206, 9.594, 24.698], [8.465, 6.093, 24.704], [1.77, 2.595, 23.161], [1.871, 9.494, 21.063], [5.997, 7.702, 20.397], [9.339, 6.833, 16.597], [8.054, 7.952, 19.891], [7.022, 9.591, 23.178], [6.726, 9.83, 20.916], [2.023, 0.492, 18.766], [5.649, 2.589, 24.655], [5.603, 4.338, 22.696], [1.769, 6.096, 23.164], [2.885, 7.846, 22.88], [5.06, 9.419, 16.407], [8.134, 7.841, 22.891], [9.609, 7.842, 24.274], [9.909, 7.571, 20.767], [6.891, 5.97, 21.139], [5.605, 7.834, 22.696], [8.464, 2.589, 24.708], [9.611, 0.842, 24.273], [5.65, 6.087, 24.655], [4.338, 4.327, 20.774], [0.354, 4.344, 22.683], [8.343, 9.975, 19.562], [7.826, 9.465, 17.63], [2.609, 6.518, 12.079], [0.406, 2.595, 24.64], [7.822, 4.332, 20.365], [0.556, 5.004, 18.41], [4.352, 4.343, 24.276], [5.648, 9.591, 24.645], [1.231, 9.368, 14.495], [4.516, 8.893, 19.745], [2.887, 0.843, 22.878], [1.378, 2.52, 21.04], [4.352, 7.842, 24.276], [4.058, 7.171, 14.553], [0.004, 0.382, 14.519], [5.682, 1.175, 20.377], [2.883, 4.348, 22.88], [0.405, 6.093, 24.641], [9.041, 2.369, 18.212], [0.358, 0.849, 22.682], [4.354, 0.842, 24.275], [5.74, 4.24, 19.409], [4.355, 6.406, 20.684], [8.136, 0.841, 22.888], [0.836, 6.892, 17.417], [3.207, 2.594, 24.691], [3.206, 6.096, 24.696], [4.966, 0.773, 18.48], [8.058, 1.818, 16.418], [6.347, 5.051, 17.887], [9.875, 8.193, 13.579], [9.704, 2.149, 14.905], [1.403, 6.291, 21.049], [7.781, 7.675, 17.271], [2.201, 10.332, 16.051], [5.856, 4.41, 16.26], [2.155, 4.205, 17.843], [9.933, 0.709, 18.955], [4.166, 3.139, 15.568], [0.15, 2.326, 16.861], [9.747, 9.679, 20.947], [3.258, 4.255, 14.236], [5.352, 7.964, 15.4], [8.797, 6.577, 14.56], [6.392, 0.484, 16.977], [2.278, 5.502, 16.543], [1.237, 7.623, 15.483], [7.998, 4.214, 18.281], [3.577, 9.679, 17.948], [9.334, 1.602, 12.364], [2.785, 7.738, 20.248], [9.534, 3.153, 20.032], [7.422, 1.276, 19.003], [7.067, 7.496, 15.538], [2.512, 7.841, 18.141], [1.62, 1.218, 17.127], [7.075, 3.198, 15.525]]}, "structure_after_r2SCAN": {"cell_angstrom": [10.5, 10.5, 30.0], "elements": "O Si Si O O Si Si O O Si O O O O O O Si Si O O O O O Si O O O O O Si O O Si Si Si O O O O O Si O Si O O Si O Si O O O O O O Si Si Si O Si O Si O O O O O Si Si Si O O O O O O O Hf O O Hf Hf O Hf O Hf O O Hf O O O Hf O O Hf O Hf O O Hf O O O O Hf O O O Hf Hf O O O Hf O Hf O Hf O O O Hf O Hf O Hf O O O Hf O O Hf O O Hf O Hf O O O Hf O O O O Ga O In O Ga O O Ga O In O O O Ga In In O O O In O In O O O O Ga Ga", "tags": "011101101001001000001100111100000101100011010011010001100011010011011000122121121211212112122221111211222212211222212111211221121211122122112122111111111111111111111111111111", "positions_angstrom": [[3.617, 1.126, 7.426], [0.247, 0.916, 11.59], [7.986, 0.774, 11.828], [8.015, 0.85, 10.219], [2.63, 7.328, 5.599], [7.068, 5.535, 11.704], [2.749, 2.468, 11.404], [6.095, 4.151, 5.836], [7.609, 6.403, 12.91], [1.507, 3.139, 6.222], [9.418, 0.23, 6.053], [2.055, 8.217, 10.132], [2.141, 4.634, 5.983], [0.182, 6.115, 6.045], [6.07, 2.793, 10.161], [10.441, 2.784, 5.89], [6.279, 2.517, 6.026], [1.749, 6.162, 6.375], [7.219, 9.412, 6.905], [8.988, 1.961, 7.976], [2.446, 8.973, 12.775], [5.924, 1.761, 15.022], [2.459, 2.173, 5.325], [8.832, 9.543, 7.006], [6.315, 4.183, 12.299], [4.433, 8.281, 11.152], [9.19, 7.723, 10.912], [2.168, 3.962, 11.29], [9.32, 8.074, 6.61], [2.61, 7.685, 8.695], [4.846, 8.746, 6.366], [6.202, 2.205, 7.625], [6.778, 5.261, 6.827], [9.398, 8.758, 12.14], [9.443, 6.507, 6.981], [0.067, 1.293, 10.018], [6.708, 1.569, 12.371], [1.699, 2.822, 7.817], [9.465, 6.393, 8.613], [7.808, 2.2, 5.575], [1.412, 5.296, 11.83], [6.004, 6.287, 10.717], [3.26, 8.761, 6.142], [0.399, 5.724, 10.675], [5.09, 1.649, 5.31], [9.194, 1.832, 6.351], [2.879, 1.735, 9.957], [2.872, 8.041, 11.552], [9.324, 9.931, 8.504], [8.334, 5.198, 10.712], [3.969, 6.852, 9.008], [2.619, 8.9, 7.62], [6.53, 4.688, 8.326], [0.09, 9.814, 11.697], [5.794, 2.76, 11.735], [3.077, 2.262, 8.453], [6.088, 8.315, 7.272], [6.265, 6.781, 6.782], [9.454, 6.27, 10.218], [1.609, 1.568, 12.179], [3.602, 1.123, 5.795], [4.242, 2.406, 12.061], [8.343, 5.433, 6.482], [1.749, 6.509, 7.983], [8.076, 9.733, 12.33], [0.813, 5.277, 13.331], [5.746, 3.326, 8.704], [9.24, 0.904, 9.164], [5.167, 7.426, 9.973], [5.972, 8.356, 8.905], [3.092, 10.142, 5.292], [4.138, 3.494, 8.553], [0.436, 7.695, 18.714], [0.593, 7.627, 22.316], [0.642, 9.378, 24.27], [4.48, 2.143, 20.554], [2.008, 9.376, 22.796], [6.478, 6.664, 17.993], [8.742, 3.901, 14.51], [7.257, 2.37, 22.814], [1.032, 0.378, 20.111], [5.846, 0.624, 22.326], [2.695, 5.887, 14.374], [7.214, 2.415, 20.757], [9.848, 4.121, 23.906], [2.917, 4.131, 19.281], [8.701, 9.374, 24.336], [0.864, 4.181, 20.113], [3.048, 2.492, 16.73], [8.368, 4.12, 22.527], [9.648, 5.406, 20.343], [7.257, 5.871, 22.814], [3.444, 9.374, 24.33], [8.702, 5.874, 24.336], [2.008, 2.376, 22.793], [2.084, 9.288, 20.71], [6.202, 7.495, 20.01], [9.623, 6.67, 16.428], [8.336, 7.728, 19.29], [7.26, 9.372, 22.81], [6.998, 9.582, 20.534], [2.256, 0.326, 18.463], [5.887, 2.37, 24.286], [5.841, 4.119, 22.328], [2.007, 5.876, 22.796], [3.123, 7.627, 22.512], [5.28, 9.226, 16.02], [8.371, 7.622, 22.522], [9.847, 7.623, 23.906], [10.148, 7.366, 20.424], [7.142, 5.804, 20.77], [5.842, 7.615, 22.327], [8.701, 2.37, 24.339], [9.849, 0.623, 23.905], [5.888, 5.868, 24.286], [4.547, 4.114, 20.446], [0.591, 4.125, 22.314], [8.572, 9.802, 19.156], [8.034, 9.316, 17.218], [2.602, 6.463, 12.028], [0.644, 2.376, 24.271], [8.024, 4.138, 20.013], [0.782, 4.793, 18.083], [4.59, 4.124, 23.908], [5.886, 9.372, 24.277], [1.276, 9.244, 14.351], [4.733, 8.749, 19.45], [3.125, 0.624, 22.51], [1.581, 2.301, 20.675], [4.59, 7.623, 23.908], [4.358, 6.89, 14.309], [0.155, 0.338, 14.346], [5.897, 0.947, 20.014], [3.121, 4.128, 22.512], [0.643, 5.874, 24.272], [9.232, 2.206, 17.872], [0.596, 0.63, 22.314], [4.591, 0.623, 23.906], [5.952, 4.024, 19.084], [4.578, 6.199, 20.315], [8.374, 0.622, 22.519], [1.099, 6.686, 17.15], [3.444, 2.375, 24.322], [3.444, 5.877, 24.327], [5.199, 0.577, 18.104], [8.26, 1.724, 16.043], [6.487, 4.888, 17.57], [9.942, 8.097, 13.516], [9.917, 2.158, 14.644], [1.64, 6.074, 20.695], [8.061, 7.457, 17.175], [2.364, 10.145, 15.817], [5.956, 4.262, 15.951], [2.382, 3.99, 17.528], [10.154, 0.531, 18.576], [4.32, 2.98, 15.191], [0.38, 2.235, 16.58], [9.929, 9.458, 20.58], [3.229, 4.056, 13.958], [5.645, 7.672, 15.195], [9.007, 6.242, 14.408], [6.599, 0.302, 16.565], [2.576, 5.335, 16.3], [1.456, 7.434, 15.233], [8.172, 4.055, 17.912], [3.809, 9.508, 17.605], [9.383, 1.563, 12.331], [3.008, 7.545, 19.89], [9.728, 2.973, 19.672], [7.638, 1.096, 18.628], [7.301, 7.09, 15.471], [2.816, 7.652, 17.784], [1.809, 1.065, 16.847], [7.233, 3.11, 15.245]]}, "run_times": ["melt and quench of 2 cells with the learned potential PET-MAD, 64 runs (174 atoms): 2,272 to 5,808 s each on 4 vCPUs (AMD EPYC, Intel Xeon).", "r²SCAN relaxation, 127 runs (174 atoms): 98 to 1,355 s each on 16 vCPUs (AMD EPYC, Intel Xeon).", "HSE06 single point, 4 runs (174 atoms): 565 to 763 s each on 16 vCPUs (AMD EPYC)."]}